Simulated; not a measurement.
{"guest": "Cl", "face": "ZrSi₂(021)", "about": "Cl in place of Si, from the face inwards. That bears on whether it gathers at the face of a growing film of ZrSi2, or is buried in it. The face was cut from the crystal with a = 3.70, b = 14.79, c = 3.67 Å, with Si outermost.", "method": "Plane-wave PAW DFT in VASP 6.6.1, with its usual datasets at 450 eV. rev-vdW-DF2 made the structures, from the proposals of the learned potential PET-MAD. RPBE, BEEF-vdW and r²SCAN+rVV10 are single points on those, with all lengths scaled to each one's own lattice. The face is an ideal one, in a small cell with no other defect, and energies are electronic unless they say otherwise. The slab is Zr16Si32, 12.2 Å thick with its lowest 16 atoms held, in a cell of 0.61 nm² by 25.7 Å. Its k-mesh is 3×3 for structures and 4×5 shifted for energies, which are extrapolated from a Gaussian smearing of 0.2 eV, and have a dipole correction. The slab's runs have no spin, and each state was tested for a magnet from one start in rev-vdW-DF2. Against rev-vdW-DF2's, lengths are +0.7% in RPBE, +0.0% in BEEF-vdW, -0.2% in r²SCAN+rVV10. The guest is counted from HCl less ½ H2, in the gas, and the atom that it replaces from solid Si, which needn't be in equilibrium with this compound.", "search": "One Si atom was replaced in each of 4 of its planes, which belong to 2 unlike sublattices. Energies are compared within each. At each site, PET-MAD relaxed 32 starts up to 1.5 Å off the site, and DFT the lowest one or two that stayed within 2.4 Å of it and left the other atoms on theirs. Any structure in which whole planes of the film had slid was set aside, even if lower, since these values are for the unfaulted film. The guest may be lower between the atoms, on top of the face, or where a neighbour has filled the site, none of which is sought here, and nor is any barrier.", "known_errors": ["Our check against measurements, mostly quoted ones, had only lone atoms in pure metals, with no halogen and only two on a lattice site. It added the interstitials' zero-point energies. For the deepest H's energy against the enthalpy of solution in the bulk, in 14 cases (H), rev-vdW-DF2 was off by a mean 0.11 eV (24% of their mean size), and by 21% in the changes between them, which met our mark. The first figure is 42% in RPBE, 52% in BEEF-vdW and 23% in r²SCAN+rVV10. For the face's state against the deepest, beside the enthalpy of segregation, in 15 cases (C, S, Si and H), rev-vdW-DF2 was off by a mean 0.29 eV (23% of their mean size), and by 56% in the changes between them, which missed our mark. The first figure is 25% in RPBE, 25% in BEEF-vdW and 30% in r²SCAN+rVV10. Those on a lattice site were off by 0.70 eV (50%) and 0.75 eV (79%), against measurements that we had marked beforehand as weak.", "In random samples, the differences between a case's states and tops moved by a mean 0.01 eV (1% of their mean size) and at most 0.10 eV, in 174 cases, with two more k-points each way in rev-vdW-DF2. Lone atoms' formation energies then moved by a mean 0.01 eV (1% of their mean size) and at most 0.14 eV, in 171 cases. The Bader charges' grid wasn't tested.", "Our DFT code, a second code with its own datasets, differed on the energies between states and tops by a mean 0.02 eV (1% of their mean size) and at most 0.14 eV, in 122 cases, and in r²SCAN+rVV10 by a mean 0.02 eV (1% of their mean size) and at most 0.15 eV, in 122 cases. It didn't repeat the formation energies.", "On lattice sites, a larger slab moved those differences in rev-vdW-DF2 by a mean 0.11 eV (13% of their mean size) and at most 0.53 eV, in 18 cases, and the formation energies by a mean 0.09 eV (5% of their mean size) and at most 0.59 eV, in 20 cases.", "Between the atoms, a larger slab moved those differences in rev-vdW-DF2 by a mean 0.08 eV (4% of their mean size) and at most 0.37 eV, in 9 cases, and the formation energies by a mean 0.05 eV (4% of their mean size) and at most 0.20 eV, in 9 cases.", "With three times the starts, on the same potential, 1 of 119 states and 1 of 15 tops were new or over 0.05 eV lower."], "sites": [{"site_under_the_outermost_atoms_Å": 0.0, "sublattice": "A", "the_guest_lies": "beside or over the vacancy, rather than in it", "formation_energy_eV": {"rev-vdW-DF2": -1.81, "RPBE": -1.41, "BEEF-vdW": -1.74, "r²SCAN+rVV10": -1.98, "range": "0.57 eV, 33% of their mean size", "signs": "agree"}, "energy_over_that_at_5.6_Å_eV": {"rev-vdW-DF2": -3.72, "RPBE": -3.98, "BEEF-vdW": -3.98, "r²SCAN+rVV10": -4.04, "range": "0.32 eV, 8% of their mean size", "signs": "agree"}, "in_rev-vdW-DF2": {"move_off_the_site_Å": 1.87, "height_over_the_clean_face's_outermost_atoms_Å": 0.87, "nearest_neighbours_Å": {"Zr": [2.61, 2.61]}, "bader_charge_e": -0.68, "largest_move_of_a_film_atom_Å": 0.19, "it_and_its_neighbours_Å": "Cl 0.00 0.00 0.87; Zr -0.55 1.74 -1.00; Zr 0.26 -1.80 -1.01"}}, {"site_under_the_outermost_atoms_Å": 0.4, "sublattice": "B", "the_guest_lies": "in the site", "formation_energy_eV": {"rev-vdW-DF2": -1.09, "RPBE": -0.61, "BEEF-vdW": -1.0, "r²SCAN+rVV10": -1.19, "range": "0.58 eV, 60% of their mean size", "signs": "agree"}, "energy_over_that_at_5.3_Å_eV": {"rev-vdW-DF2": -2.74, "RPBE": -2.9, "BEEF-vdW": -2.93, "r²SCAN+rVV10": -2.95, "range": "0.21 eV, 7% of their mean size", "signs": "agree"}, "in_rev-vdW-DF2": {"move_off_the_site_Å": 0.61, "height_over_the_clean_face's_outermost_atoms_Å": 0.03, "nearest_neighbours_Å": {"Zr": [2.76, 2.76, 3.27], "Si": [3.11, 3.12]}, "bader_charge_e": -0.71, "largest_move_of_a_film_atom_Å": 0.21, "it_and_its_neighbours_Å": "Cl 0.00 0.00 0.03; Zr -1.97 1.46 -1.25; Zr -1.18 -2.16 -1.23; Si 0.74 2.18 -2.06; Si 1.61 -1.65 -2.07; Zr 2.99 0.68 -1.10"}}, {"site_under_the_outermost_atoms_Å": 5.3, "sublattice": "B", "the_guest_lies": "in the site", "formation_energy_eV": {"rev-vdW-DF2": 1.65, "RPBE": 2.29, "BEEF-vdW": 1.93, "r²SCAN+rVV10": 1.76, "range": "0.64 eV, 34% of their mean size", "signs": "agree"}, "in_rev-vdW-DF2": {"move_off_the_site_Å": 0.1, "height_over_the_clean_face's_outermost_atoms_Å": -5.2, "nearest_neighbours_Å": {"Zr": [2.79, 2.79, 2.8, 2.87], "Si": [2.82, 2.82, 2.86, 2.86]}, "bader_charge_e": -0.73, "largest_move_of_a_film_atom_Å": 0.3, "it_and_its_neighbours_Å": "Cl 0.00 0.00 -5.20; Zr -2.65 -0.60 -4.57; Zr 2.24 -1.42 -4.31; Zr 1.44 2.23 -4.31; Si -1.32 1.79 -3.47; Si -0.43 -2.19 -3.47; Si 0.46 2.12 -7.05; Si 1.32 -1.73 -7.05; Zr -1.01 -0.23 -7.88"}}, {"site_under_the_outermost_atoms_Å": 5.6, "sublattice": "A", "the_guest_lies": "in the site", "formation_energy_eV": {"rev-vdW-DF2": 1.91, "RPBE": 2.57, "BEEF-vdW": 2.24, "r²SCAN+rVV10": 2.07, "range": "0.66 eV, 30% of their mean size", "signs": "agree"}, "in_rev-vdW-DF2": {"move_off_the_site_Å": 0.3, "height_over_the_clean_face's_outermost_atoms_Å": -5.62, "nearest_neighbours_Å": {"Zr": [2.6, 2.61, 2.71, 2.72, 3.16], "Si": [2.81, 3.01]}, "bader_charge_e": -0.85, "largest_move_of_a_film_atom_Å": 0.49, "it_and_its_neighbours_Å": "Cl 0.00 0.00 -5.62; Zr -0.86 -2.09 -4.33; Zr -1.67 1.54 -4.34; Zr 0.76 -1.70 -7.59; Zr -0.03 1.88 -7.59; Si 2.57 0.59 -6.60; Si 1.28 0.30 -2.92; Zr 2.71 -1.27 -4.62"}}], "run_times": ["rev-vdW-DF2 single points on a crystal at several volumes in VASP, 2 runs (2 to 6 atoms): 395 to 877 s each on 16 vCPUs (AMD EPYC).", "RPBE single points on a crystal at several volumes in VASP, 2 runs (2 to 6 atoms): 23 to 248 s each on 16 vCPUs (AMD EPYC, Intel Xeon).", "BEEF-vdW single points on a crystal at several volumes in VASP, 2 runs (2 to 6 atoms): 395 to 932 s each on 16 vCPUs (AMD EPYC, Intel Xeon).", "r²SCAN+rVV10 single points on a crystal at several volumes in VASP, 2 runs (2 to 6 atoms): 367 to 2,069 s each on 16 vCPUs (AMD EPYC).", "a search with the learned potential PET-MAD, 5 runs (48 atoms): 35 to 46 s each on 16 vCPUs (AMD EPYC).", "rev-vdW-DF2 relaxation of a slab in VASP, with the learned potential PET-MAD choosing the steps, 7 runs (48 atoms): 374 to 615 s each on 16 vCPUs (AMD EPYC, Intel Xeon).", "rev-vdW-DF2 single point on a slab in VASP, with Bader's charges by critic2, 6 runs (48 atoms): 418 to 549 s each on 16 vCPUs (Intel Xeon).", "RPBE, BEEF-vdW and r²SCAN+rVV10 single points on a slab in VASP, 5 runs (48 atoms): 1,363 to 1,977 s each on 16 vCPUs (AMD EPYC, Intel Xeon).", "rev-vdW-DF2 test for spin in VASP, 5 runs (48 atoms): 646 to 4,130 s each on 16 vCPUs (AMD EPYC, Intel Xeon).", "rev-vdW-DF2 relaxation of a molecule, and its single points in four functionals, in VASP, 2 runs (2 atoms): 132 to 182 s each on 16 vCPUs (AMD EPYC)."]}